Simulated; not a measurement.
{"formula": "MgCdTeSe", "space_group": "Cc", "property": "Pockels effect", "method": {"name": "r²SCAN perturbation theory for χ⁽²⁾, the Raman tensors and the Born charges, and r²SCAN+rVV10 finite displacements for the vibrations at Γ, in a clamped cell at 0 K and at low optical frequency", "program": "The DFT code, with our own scripts for combining those by Veithen, Gonze and Ghosez's formula", "known_error": "In our tests on ten bulk crystals with gaps over 1.5 eV in r²SCAN, a main entry was typically 16% from the measured one and 0.6 to 1.3 times it, but three or four times off against films of AlN and GaN, and other entries were rougher."}, "notes": ["r is in Voigt's notation, with x along a, y along b and z normal to both. Symmetry gives the entries that aren't listed, and all change sign in the inverted crystal.", "Each largest value is over all polarisations of the light and directions of the field. The field's sense, which isn't given, is the one that makes r positive, and its parts' signs follow that.", "A field E changes the refractive index n by −n³rE/2.", "The electrons' and the ions' parts are given for the six largest entries only.", "The values leave out spin–orbit coupling.", "The remaining notes are on the crystal's structure and ground state.", "The gap in r²SCAN+rVV10 is typically 20 to 30% too narrow, by our tests.", "With spin–orbit coupling a gap in r²SCAN+rVV10 is usually too narrow, so it needn't be nearer the real one than the gap without."], "structure": {"cell": {"a": 8.828, "b": 8.826, "c": 7.632, "beta": 125.17}, "sites": [["Mg", "4a", 0, 0.1096, 0], ["Cd", "4a", 0.0245, 0.3659, 0.4991], ["Te", "4a", 0.3841, 0.1302, 0.2493], ["Se", "4a", 0.3933, 0.3793, 0.7497]], "relaxed_in": "r²SCAN+rVV10", "starting_structure": "a calculated one from the Open Quantum Materials Database"}, "values": {"largest_r_pm_per_V": 3.43, "largest_n3r_pm_per_V": 46.1, "largest_n3r_over_the_permittivity_along_the_field_pm_per_V": 5.43, "of_the_largest_r": {"light_polarised": "at θ = 58° from z and φ = 87° from x", "field": "at θ = 49° from z and φ = 93° from x", "electrons_part_pm_per_V": 2.87, "ions_part_pm_per_V": 0.56, "clamped_permittivity_along_the_field": 8.48, "vibrations_that_give_most": [{"frequency_cm-1": 62, "part_pm_per_V": 0.37, "kinetic_energy": "37% on Cd, 36% on Te, 16% on Se and 11% on Mg"}, {"frequency_cm-1": 74, "part_pm_per_V": 0.19, "kinetic_energy": "54% on Te, 17% on Se, 17% on Cd and 13% on Mg"}]}, "r_pm_per_V": {"r23": 3.13, "r13": -3.07, "r42": 2.85, "r51": -2.79, "r53": 0.34, "r11": -0.33, "r31": 0.17, "r62": 0.13, "r21": -0.05, "r33": 0.05}, "electrons_parts_pm_per_V": {"r23": 2.49, "r13": -2.46, "r42": 2.48, "r51": -2.44, "r53": 0.2, "r11": -0.4}, "ions_parts_pm_per_V": {"r23": 0.64, "r13": -0.62, "r42": 0.37, "r51": -0.35, "r53": 0.14, "r11": 0.08}, "refractive_indices_for_light_polarised": {"at θ = 70° from z and φ = 180° from x": 2.373, "along b": 2.376, "at θ = 20° from z and φ = 0° from x": 2.382}}, "ground_state": {"method": "r²SCAN+rVV10", "program": "dft", "energy_above_hull_meV_per_atom": 74, "magnetic_order": "none"}, "notes_on_the_results": {"notes": ["The electrons' response keeps r²SCAN's own gap, which is about 2.0 eV on its k-mesh, though a mesh can miss the band edges. The cell is clamped, as above its acoustic resonances, so the part that a piezoelectric strain adds is left out.", "The product n³r is largest for about the same light and field as r.", "The ratio of n³r to the clamped permittivity along the field is largest for about the same light and field as r."]}, "run_times": {"this_property": ["r²SCAN DFPT Raman tensors and χ⁽²⁾ with their ground state (8 atoms, 48 k-points, 294-point k-mesh for the density and further k-points of its own for the field's response): 11 min on 16 vCPUs (Intel Xeon).", "r²SCAN+rVV10 finite-difference Γ-point phonons with their ground state (8 atoms, 75 k-points): 1.8 min on 16 vCPUs (AMD EPYC).", "r²SCAN DFPT permittivity and Born charges with their ground state (8 atoms, 75 k-points, 320-point k-mesh for the density and further k-points of its own for the field's response): 1.7 min on 16 vCPUs (AMD EPYC).", "Together these used 3.9 vCPU-hours."]}}